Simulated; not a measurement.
{"formula": "SrY2S4", "space_group": "Cmcm", "property": "point defect", "of": {"defect": "N on S's site", "site": ["S", "8f", 0, 0.2701, 0.615]}, "method": {"name": "r²SCAN+rVV10 supercell at one k-point, searched from several starting structures in PBEsol, corrected for its size, and set against HSE06's band edges", "program": "VASP 6.6.1, with our DFT code for the band edges and the permittivity, and pydefect 0.10.1 for the correction", "known_error": "Twenty-four acceptors' levels were 0.26 eV from measured ones on average, and mostly too deep, and localised holes were up to 0.8 eV too deep; formation energies were 0.5 eV off for Schottky and Frenkel pairs, nearly all in halides, and a like calculation of neutral oxygen vacancies was 0.8 eV off."}, "notes": ["Charges from +3 to −1 were calculated, in a supercell of 70 atoms whose images lie 11.8 Å apart. There, at one mean-value k-point, away from Γ, VASP relaxed 21 defect structures with PBEsol, and then, with r²SCAN+rVV10, the best at each charge that the defect held. A relaxation stops, often at its first step in the second functional, once it is predicted to gain under 4 meV more in the first or 8 meV in the second, and that gain is counted. One that runs out of steps may have up to 50 meV left. The size correction (after Kumagai and Oba) uses a static permittivity of 14 to 34 by axis. Of three sites it is on the one that is lowest at a charge of −1, by 0.14 and 0.63 eV in PBEsol. Its other charges were started only there, and on another site its levels may differ.", "N₂ is taken as no richer than at 1000 K and 1 bar, and all else is at 0 K.", "Only the nearest neighbours are listed, so longer bonds may be left out.", "The remaining notes are on the crystal's structure and ground state.", "The gap in r²SCAN+rVV10 is typically 20 to 30% too narrow, by our tests."], "caution": "The crystal's structure or ground state is in some doubt; see the notes after the results.", "values": {"host_band_gap_eV": 2.24, "stable_charges": [3, 0, -1], "further_charges_may_be_stable": true, "transition_levels": [{"charges": "+3/0", "above_valence_band_eV": 0.32, "below_conduction_band_eV": 1.92}, {"charges": "0/-1", "above_valence_band_eV": 0.59, "below_conduction_band_eV": 1.65, "kind": "hole localised at the defect"}], "formation_energy_with_fermi_level_at_valence_band_top_eV": {"+3": 1.57, "+2": 1.93, "+1": 2.7, "0": 2.52, "-1": 3.11}, "formation_energy_with_fermi_level_in_mid_gap_eV": 1.99, "growth_for_these_energies": {"favours_the_defect": "most", "chemical_potentials_from_elements_at_0_K_eV": {"N": -1.03, "S": -2.07}, "in_equilibrium_with": ["N₂ gas at 1000 K and 1 bar", "solid SrS from the Materials Project", "solid YN from the Materials Project"]}, "unpaired_electrons": {"+3": 0, "0": 1, "-1": 0}, "capture_of_a_carrier": {"charge_before": 0, "captures": "electron", "zero_phonon_line_eV": 1.65, "relaxation_energy_eV": 0.61, "mean_phonon_energy_meV": 31, "huang_rhys_factor": 20.1, "classical_barrier_to_nonradiative_capture_eV": 0.44, "emission_peak_if_radiative_eV": 1.04, "emission_width_at_300_K_eV": 0.44}}, "structure": {"cell": {"a": 3.956, "b": 12.995, "c": 13.351}, "sites": [["Sr", "4c", 0, 0.1124, 0.25], ["Y", "8f", 0, 0.3657, 0.0692], ["S", "4a", 0, 0, 0], ["S", "4c", 0, 0.4491, 0.25], ["S", "8f", 0, 0.2701, 0.615]], "relaxed_in": "r²SCAN+rVV10", "starting_structure": "a calculated one from the Alexandria database"}, "ground_state": {"method": "r²SCAN+rVV10", "program": "our DFT code", "energy_above_hull_meV_per_atom": 15, "magnetic_order": "none"}, "notes_on_the_results": {"notes": ["Aligned by the mean electrostatic potential, HSE06's valence-band top lies 0.38 eV below r²SCAN+rVV10's, and its conduction-band bottom 0.16 eV above r²SCAN+rVV10's, whose gap is 1.70 eV with the supercell's settings. Unless it is said below, a deep level stays put while those edges move, so its depth changes by that edge's shift.", "The level (+3/0) takes more than one electron at once (negative U), and there the charge +2 lies 0.04 eV higher and +1 lies 0.49 eV higher. At the level (0/−1) the hole is localised on a single N (one with 3 Y neighbours). Its energy is taken from the orbital that it empties, in the distorted cell with that orbital filled, since r²SCAN would spread it out, and moves with the valence-band top from r²SCAN to HSE06.", "At a charge of −1, it has 3 Y at 2.21 Å, where S had 3 Y at 2.72 to 2.76 Å and 2 Sr at 3.08 Å (of which 2 Sr are now 3.34 to 3.40 Å away), and lies 0.5 Å off the site. At a charge of +3, it has 1 S at 1.65 Å and 3 Y at 2.35 to 2.39 Å, where S had 3 Y at 2.72 to 2.76 Å and 2 Sr at 3.08 Å (of which 2 Sr are now 3.61 to 3.86 Å away), and lies 0.6 Å off the site, and one S atom has moved 2.4 Å towards the defect's site, and two S have formed a bond of 2.15 Å. At a charge of 0 the defect has the localised hole. 53% of its orbital is on one N, with 15% on one Y nearby. The N's 3 bonds to Y, of 2.21 Å, lengthen by 0.10 Å.", "At a charge of +1 it or the atoms near it can rearrange, but the best such structure that was found misses being stable by 0.49 eV where it comes nearest: it has 1 S at 1.77 Å and 3 Y at 2.26 to 2.31 Å, where S had 3 Y at 2.72 to 2.76 Å and 2 Sr at 3.08 Å (of which 2 Sr are now 3.53 to 3.66 Å away), and lies 0.5 Å off the site, and one S atom has moved 2.3 Å towards the defect's site.", "At a charge of 0 the defect can capture an electron from the conduction-band bottom, which frees 1.65 eV. The atoms then move, by 2.8 amu^½ Å in mass-weighted distance, and give 0.61 eV to phonons, so the emission peaks at 1.04 eV. Of that relaxation, 0.20 eV is the correction for the cell's size, mostly for the ions' polarisation beyond it. The motion and its forces are only those within the cell. By the forces that set off that motion, the phonons' mean energy is 31 meV, and so the Huang–Rhys factor is 20. That makes the band 0.32 eV wide at half its height in the cold, and 0.44 eV at 300 K. The two states' parabolas cross 0.44 eV up, which is the classical barrier to capture without light. Any error in HSE06's gap passes into these energies. Stiff modes rule the phonons' mean energy, so the Huang–Rhys factor is a lower bound. In our tests in GaN, this method's emission peaks were 0.15 to 0.9 eV too low.", "By this method a hole also traps itself in the perfect crystal, by 0.16 eV, so no more than the rest of its depth binds it to the defect.", "The remaining notes are on the crystal's structure and ground state.", "The crystal lies 15 meV per atom above another structure of this formula, one from the Materials Project in space group Pnma."]}, "run_times": {"this_property": ["Our DFT code, r²SCAN single point, 2 runs (14 atoms): 8 s (24 k-points) and 19 s (180 k-points) on 4 vCPUs (AMD EPYC).", "Our DFT code, r²SCAN single point with band energies (14 atoms, 24 k-points, bands at 82 k-points): 12 s on 16 vCPUs (AMD EPYC).", "Our DFT code, r²SCAN single point with band energies, 3 runs (14 atoms): from 11 s (24 k-points, bands at 10 k-points) to 17 s (96 k-points, bands at 4 k-points) on 4 vCPUs (AMD EPYC), summing to 42 s.", "Our DFT code, HSE06 single point with band energies (14 atoms, 24 k-points, bands at 1 k-point): 65 s on 16 vCPUs (AMD EPYC).", "Our DFT code, r²SCAN DFPT Γ-point phonons, permittivity and Born charges with their ground state (14 atoms, 48 k-points, further k-points of its own for the field's response): 69 s on 16 vCPUs (AMD EPYC).", "Our DFT code, r²SCAN DFPT Γ-point phonons with their ground state (14 atoms, 192 k-points): 68 s on 16 vCPUs (AMD EPYC).", "pydefect, finite-size charge corrections, 31 runs: 2 to 4 s each on 4 vCPUs, summing to 74 s.", "Its runs, timed or not, include those on the perfect crystal, and any on an element, but not those behind its hull of competing phases."]}}